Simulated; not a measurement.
{"formula": "PdCrO2", "space_group": "R-3m", "property": "the elastic constants, and the bulk, shear and Young's moduli", "method": {"name": "small strains, starting from the crystal as relaxed in r²SCAN+U (U = 1 eV on Cr)", "program": "our DFT code", "run_in": "r²SCAN+U", "as_run": ["Our DFT code strained the relaxed crystal, in r²SCAN+U."], "by_quantity": ["bulk modulus: r²SCAN+U, Hill's mean"], "in_general": "The cell is strained slightly along each independent direction, its atoms are relaxed, and the elastic constants are read from the stresses, in the ground state's own method and magnetic order. The moduli are Hill's means for a dense polycrystal at 0 K. They say how a perfect crystal gives at first, and nothing of when it yields or breaks. Our DFT code, VASP or ABINIT gives the forces and stresses, and our own scripts fit the constants to them. Outside our DFT code they also relax the atoms, and they correct VASP's stress for its cutoff."}, "notes": ["Our DFT code strained the relaxed crystal, in r²SCAN+U."], "structure": {"cell": {"a": 2.929, "c": 18.145}, "sites": [["Pd", "3a", 0, 0, 0], ["Cr", "3b", 0, 0, 0.5], ["O", "6c", 0, 0, 0.1106]], "relaxed_in": "r²SCAN+U (U = 1 eV on Cr)", "starting_structure": "a calculated one from the Materials Project"}, "values": {"bulk_modulus_in_GPa": 189, "shear_modulus_in_GPa": 73, "Young's_modulus_in_GPa": 194}, "notes_on_the_results": {"notes": ["Elastic constants in GPa (atoms relaxed under strains of about 2%, x along a and y in the plane of a and b, averaged over magnetic domains): C₁₁ = 259, C₁₂ = 106, C₁₃ = 134, C₃₃ = 546, C₄₄ = 47.3, C₁₄ = −5.1.", "A polycrystal, by Hill's mean: bulk modulus 189 GPa, shear modulus 73.0 GPa, Young's modulus 194 GPa, Poisson's ratio 0.33."]}, "run_times": {"this_calculation": ["Our DFT code, r²SCAN+U relaxation in a fixed cell for the elastic constants, 9 runs (16 atoms, 891 k-points, spin-polarised): from 3.0 min to 14 min (both of those: 4 steps) on 16 vCPUs, summing to 65 min."]}}